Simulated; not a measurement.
{"formula": "Tl2SnTeO6", "space_group": "P-31c", "property": "refractive index and optical absorption", "method": {"name": "r²SCAN+rVV10 by independent particles, moved to HSE06's gap, without excitons, local fields, phonons or spin–orbit coupling", "program": "dft", "known_error": "In our tests on 54 crystals with direct gaps over 1.2 eV, it missed the refractive index measured below the gap by 3% on average, while Abbe numbers were about a quarter too high, and absorption near the edge was often only half the measured."}, "notes": ["Local fields would lower the index and the absorption most for light polarised perpendicular to its layers. In our tests on four layered semiconductors, that index less the one within the layers was 0.2 to 0.6 too high, so a large birefringence may be half the real one, and a small one many times too small or of the wrong sign. If p, d or f levels of Tl and Te form a band edge, spin–orbit coupling mixes them, which can brighten a weak or forbidden transition, though not one that parity forbids, and can shrink the spread between polarisations.", "The onsets share the error of HSE06's gap. In our tests on 150 semiconductors to which it gave 1 to 4 eV, HSE06 missed the measured gap by 0.3 eV on average, and was up to about 1 eV too narrow in ionic ones.", "The remaining notes are on the crystal's structure and ground state.", "The gap in r²SCAN+rVV10 is typically 20 to 30% too narrow, by our tests."], "caution": "Some of these results are doubtful; see the notes after them.", "structure": {"cell": {"a": 5.352, "c": 13.875}, "sites": [["Tl", "4f", "1/3", "2/3", 0.5618], ["Sn", "2c", "1/3", "2/3", 0.25], ["Te", "2a", 0, 0, 0.25], ["O", "12i", 0.0371, 0.3152, 0.1705]], "relaxed_in": "r²SCAN+rVV10", "starting_structure": "a guess, made by putting other elements into another crystal's structure, and relaxing or resizing it with learned potentials"}, "values": {"refractive_index_at_long_wavelengths": 2.09, "electronic_permittivity": 4.36, "refractive_index_at_589_nm": 2.18, "refractive_index_at_589_nm_by_polarisation": {"across c": 2.2, "along c": 2.15}, "birefringence_at_long_wavelengths": 0.043, "birefringence_at_589_nm": 0.053, "abbe_number": 14, "onset_of_direct_absorption_at_1_per_μm_eV": 3.42, "onset_above_band_gap_eV": 0.44, "onset_of_direct_absorption_at_10_per_μm_eV": 3.57, "direct_absorption_at_589_nm_per_μm": 0, "efficiency_of_an_ideal_solar_cell_0.5_μm_thick_by_direct_absorption_percent": 1.5}, "ground_state": {"method": "r²SCAN+rVV10", "program": "dft", "energy_above_hull_meV_per_atom": 0, "magnetic_order": "none"}, "notes_on_the_results": {"notes": ["Every transition is moved up by 0.53 eV, which makes the least direct gap 3.02 eV, as in HSE06. The band gap in HSE06 is 2.98 eV, and without phonons nothing is absorbed between the two.", "The transition across r²SCAN+rVV10's least direct gap, at Γ, is forbidden or nearly so: its Kane energy 2|p|²/m is under 0.01 eV. The first transition at that point whose mean Kane energy is 1 eV or more lies 0.40 eV higher.", "Direct absorption that is under 1 per μm, but can still matter in a thick piece, begins at the least direct gap of 3.02 eV.", "Some polarisation reaches 1 per μm at 3.40 eV, and at 3.51 eV all of them do, a spread of 0.11 eV. By axis, it is first reached at 3.51 eV across c and 3.40 eV along c.", "Up to 10 eV, the mean ε₂, smoothed by 0.1 eV, has peaks of 2.4 at 3.7 eV, 5.7 at 5.2 eV, 2.9 at 8.7 eV and 4.0 at 9.7 eV.", "Sunlight (AM1.5G) offers 2.0 mA/cm² above the band gap of 2.98 eV, of which a film 500 nm thick on a mirror, with no reflection at its front, absorbs 0.6. With only the radiative loss of a perfect absorber with that gap, a film's efficiency would be 1.5%.", "Spin–orbit coupling, which is left out, narrows the least direct gap by 0.06 eV, and may move the onsets by as much."]}, "run_times": {"this_property": ["HSE06 single point with band energies (20 atoms, 48 k-points, bands at 4 k-points): 63 s on 16 vCPUs (Intel Xeon).", "r²SCAN+rVV10 single point with independent-particle optics (20 atoms, 54 k-points, 162 bands, k·p interpolation between the k-points): 77 s on 4 vCPUs (Intel Xeon).", "r²SCAN+rVV10 single point with independent-particle optics (20 atoms, 54 k-points, 1 k-point for the optics, 31 empty bands): 42 s on 4 vCPUs (Intel Xeon).", "Together these used 25 vCPU-minutes."]}}